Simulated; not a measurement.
{"formula": "Ni4RhPt5", "space_group": "P4/mmm", "property": "Bader charges", "method": {"name": "r²SCAN, with Bader's analysis of the density", "program": "our DFT code", "known_error": "In our tests on over 100 crystals, our DFT code's and VASP's mean charges of an element differed by 0.01 e in the median, and by about 0.3 e at most, in perchlorates, where our DFT code's match a calculation with all the electrons."}, "notes": ["Sites are numbered by element in the order of the structure's list, and are given only where an element's atoms differ by 0.05 e or more.", "A Bader charge is not an oxidation state: in a salt it's usually smaller, and in an alloy it also counts how the atoms share the space.", "Our own script averages the atoms' charges, and gives any maximum of the density on a bond between two like atoms of a non-metal or metalloid to those atoms.", "Electrons between the atoms, as in an electride, count as an atom's unless the density has a maximum there.", "The values leave out spin–orbit coupling.", "The remaining notes are on the crystal's structure and ground state.", "The magnetic orders were compared without spin–orbit coupling, which is strong on Rh, and can change which is lowest.", "r²SCAN can give a metal moments that are too large, or that the real one lacks, and can choose the wrong order."], "structure": {"cell": {"a": 2.714, "c": 18.238}, "sites": [["Ni", "2g", 0, 0, 0.2067], ["Ni", "2g", 0, 0, 0.4022], ["Rh", "1a", 0, 0, 0], ["Pt", "1d", 0.5, 0.5, 0.5], ["Pt", "2h", 0.5, 0.5, 0.109], ["Pt", "2h", 0.5, 0.5, 0.3046]], "relaxed_in": "r²SCAN", "starting_structure": "a calculated one from the Alexandria database"}, "values": {"mean_charges_e": {"Ni": 0.44, "Rh": 0.2, "Pt": -0.39}, "charges_of_unlike_sites_e": {"Pt1": -0.44, "Pt2": -0.32, "Pt3": -0.43}, "mean_basin_volumes_Å3": {"Ni": 9.9, "Rh": 13.6, "Pt": 16.3}}, "ground_state": {"method": "r²SCAN", "program": "our DFT code", "energy_above_hull_meV_per_atom": 7, "magnetic_order": "ferromagnetic"}, "run_times": {"this_property": ["Our DFT code, r²SCAN single point with Bader charges (10 atoms, 676 k-points, spin-polarised): 2.2 min on 4 vCPUs (AMD EPYC)."]}}